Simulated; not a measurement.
{"formula": "BaCu2SnS4", "space_group": "P3_121", "property": "point defect", "of": {"defect": "Cu vacancy"}, "method": {"name": "DD-RSH-CAM supercell at one k-point, with the atoms held where r²SCAN left them after a search in PBEsol, and corrected for its size", "program": "VASP 6.6.1, with our DFT code for the band gap and the permittivities, and pydefect 0.10.1 for the correction"}, "notes": ["Charges from +1 to −1 were calculated, in a supercell of 72 atoms whose images lie 11.1 Å apart. There, at one mean-value k-point, away from Γ, VASP relaxed six defect structures with PBEsol, and then, with r²SCAN, the best at each charge that the defect held. A relaxation stops, often at its first step in the second functional, once it is predicted to gain under 4 meV more in the first or 8 meV in the second, and that gain is counted. One that runs out of steps may have up to 50 meV left. The size correction (after Kumagai and Oba) uses a static permittivity of 11.2 to 11.8 by axis.", "The remaining notes are on the crystal's structure and ground state.", "r²SCAN puts Cu's and Ag's filled d levels too high, so such a compound's gap is typically 0.6 to 1.1 eV too narrow, and can close."], "caution": "Some of these results are doubtful; see the notes after them.", "values": {"host_band_gap_eV": 2.21, "stable_charges": [0, -1], "transition_levels": [{"charges": "0/-1", "above_valence_band_eV": 0.77, "below_conduction_band_eV": 1.44}]}, "structure": {"cell": {"a": 6.389, "c": 15.718}, "sites": [["Ba", "3a", 0.4261, 0, "1/3"], ["Cu", "6c", 0.0635, 0.4321, 0.4214], ["Sn", "3b", 0.2945, 0, "5/6"], ["S", "6c", 0.0601, 0.5582, 0.0469], ["S", "6c", 0.1124, 0.7653, 0.502]], "relaxed_in": "r²SCAN", "starting_structure": "a calculated one from the Materials Project"}, "ground_state": {"method": "r²SCAN", "program": "our DFT code", "energy_above_hull_meV_per_atom": 0, "magnetic_order": "none"}, "notes_on_the_results": {"notes": ["VASP then ran DD-RSH-CAM on two of the defect's structures and on the perfect cell, with the atoms held. Those are the states that were stable in r²SCAN or might become so, and the hybrid hasn't tested any other charge. The valence-band top is the perfect cell's highest level, moved by r²SCAN's step from its k-point to the true top, and the gap of 2.2 eV is DD-RSH-CAM's by our DFT code. These values leave out spin–orbit coupling, which narrows the ground state's gap by 0.02 eV. DD-RSH-CAM's share of exact exchange falls from 100% at short range to 13% at long range, which is the inverse of the crystal's electronic permittivity, and is half way between at 0.4 Å. In our tests DD-RSH-CAM gives Cu₂O its measured gap, but makes those of CuCl, CuBr and CuI 0.5 to 0.8 eV too wide.", "As the Fermi level rises through the gap, the defect's charge goes from 0 to −1. (0/−1) lies 0.77 eV above the valence-band top and 1.44 eV below the conduction-band bottom. No positive state was found to be stable in the gap.", "Counting from the valence-band top, the study from r²SCAN's energies, in HSE06's gap of 1.6 eV, has (0/−1) shallow, about 0.07 eV from the valence-band top by a hydrogen-like model.", "At a charge of −1, its 4 nearest S (at first 2.31 to 2.37 Å away) move about 0.05 Å outwards. At a charge of 0, with one unpaired electron and 88% of the atoms' spin on one Cu, its 4 nearest S (at first 2.31 to 2.37 Å away) move about 0.05 Å outwards.", "At a charge of 0, DD-RSH-CAM leaves a force of 0.9 eV/Å, net of any in the perfect cell, on an atom, so that state might gain up to some tenths of an eV by relaxing."], "on_the_method": {"known_error": "This sort of defect wasn't checked systematically, but donors' levels deeper than 0.1 eV were 0.4 eV from measured ones on average, and anion vacancies' 0.2 eV."}}, "run_times": {"this_property": ["Our DFT code, r²SCAN DFPT permittivity and Born charges with their ground state (24 atoms, 72 k-points, further k-points of its own for the field's response): 3.2 min on 16 vCPUs (AMD EPYC).", "Our DFT code, RPA@r²SCAN dielectric matrix at one q-point with its ground state (24 atoms, 4 k-points, 2,318 empty bands, 100 eV screening cutoff): 2.2 min on 16 vCPUs (AMD EPYC).", "Our DFT code, DD-RSH-CAM single point (24 atoms, 36 k-points): 4.9 min on 16 vCPUs (AMD EPYC).", "Our DFT code, DD-RSH-CAM's screened stand-in single point with band energies (24 atoms, 36 k-points, bands at 1 k-point): 5.8 min on 16 vCPUs (AMD EPYC).", "Our DFT code, HSE06 single point with band energies (24 atoms, 36 k-points, bands at 1 k-point): 5.0 min on 16 vCPUs (AMD EPYC).", "Our DFT code, r²SCAN single point with band energies (24 atoms, 50 k-points, bands at 4 k-points): 34 s on 4 vCPUs (AMD EPYC).", "Our DFT code, r²SCAN DFPT Γ-point phonons, permittivity and Born charges with their ground state (24 atoms, 72 k-points, further k-points of its own for the field's response): 6.9 min on 16 vCPUs (Intel Xeon 6975P-C).", "pydefect, finite-size charge corrections, 6 runs: 3 s each on 4 vCPUs (AMD EPYC), summing to 18 s.", "Its runs, timed or not, include those on the perfect crystal, and the semilocal search for the defect's structures."]}}